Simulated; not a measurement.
{"formula": "RbVO2(SO4)", "space_group": "P2_12_12_1", "property": "effective masses", "method": {"name": "r²SCAN without spin–orbit coupling or phonons, as the bare bands' conductivity masses, averaged over each edge's carriers at 300 K", "program": "The DFT code and BoltzTraP2 26.3.1", "known_error": "We have no test on bands as narrow as its holes', whose masses depend strongly on the functional, and whose real carriers often hop as small polarons, while in our tests the electrons' masses of 12 semiconductors were 8% off HSE06's."}, "notes": ["A carrier's mass is the harmonic mean over directions.", "The distance to the next band is the least at one k-point, among the states within 0.1 eV of the edge.", "A density-of-states mass gives the effective density of states at 300 K, and can lie under the conductivity mass where a band isn't parabolic.", "Values are capped at 50 mₑ. A heavier mass is only rough, and the interpolation's noise can make it far too light.", "Coordinates of k are in the reciprocal axes of the conventional cell.", "The remaining notes are on the crystal's structure and ground state.", "The gap in r²SCAN is typically 20 to 30% too narrow, by our tests."], "structure": {"cell": {"a": 5.52, "b": 8.927, "c": 10.956}, "sites": [["Rb", "4a", -0.0065, 0.1887, 0.3481], ["V", "4a", 0.0391, 0.1517, 0.9433], ["S", "4a", 0.0193, 0.5487, 0.7849], ["O", "4a", 0.047, 0.3891, 0.8029], ["O", "4a", 0.0335, 0.6387, 0.894], ["O", "4a", 0.0401, 0.9996, 0.0181], ["O", "4a", 0.1763, 0.7625, 0.4836], ["O", "4a", 0.2024, 0.6028, 0.6893], ["O", "4a", 0.2107, 0.0823, 0.7872]], "relaxed_in": "r²SCAN", "starting_structure": "a calculated one from the Materials Project"}, "values": {"electron_mass_mₑ": 1.5, "electron_masses_by_direction_mₑ": {"along a": 0.52, "along c": "over 50", "along b": "over 50"}, "electron_density_of_states_mass_mₑ": 8.5, "effective_density_of_conduction_states_at_300_K_per_cm3": 6.2e+20, "conduction_bottom_at": "zone-boundary point k = (0, 0.5, 0.5)", "distance_to_the_next_conduction_band_eV": 0.0, "hole_mass_mₑ": 33, "hole_masses_by_direction_mₑ": {"along b": 23, "along a": 40, "along c": 46}, "hole_density_of_states_mass_mₑ": 18, "effective_density_of_valence_states_at_300_K_per_cm3": 1.9e+21, "valence_top_at": "Γ", "distance_to_the_next_valence_band_eV": 0.0}, "ground_state": {"method": "r²SCAN", "program": "dft", "energy_above_hull_meV_per_atom": 0, "magnetic_order": "none"}, "notes_on_the_results": {"notes": ["The conduction band comes within 0.02 eV of its bottom at Γ too.", "Electrons, whose edge lies at the zone-boundary point k = (0, 0.5, 0.5): 0.52 mₑ along a, 2500 along c and 4100 along b, with a harmonic mean of 1.55. Their band comes within 0.02 eV of that edge at Γ, where the gap counts as direct. Their density-of-states mass, with all bands and valleys, is 8.53 mₑ. Two bands meet at the edge."]}, "run_times": {"this_property": ["r²SCAN single point with band energies, 5 runs (36 atoms, 24 k-points): from 22 s (bands at 28 k-points) to 2.0 min (bands at 320 k-points) on 16 vCPUs (AMD EPYC), summing to 6.7 min.", "r²SCAN single point with band energies (36 atoms, 24 k-points, bands at 1 k-point): 30 s on 4 vCPUs (AMD EPYC).", "BoltzTraP2, band interpolation and Boltzmann transport (36 atoms, 12 bands, 382 irreducible k-points): 5 s on 4 vCPUs (AMD EPYC).", "Together these used 1.8 vCPU-hours."]}}